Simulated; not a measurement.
{"formula": "Tl2PbAt4", "space_group": "Cmmm", "property": "Bader charges", "method": {"name": "r²SCAN+rVV10, with Bader's analysis of the density", "program": "our DFT code", "known_error": "In our tests on over 100 crystals, our DFT code's and VASP's mean charges of an element differed by 0.01 e in the median, and by about 0.3 e at most, in perchlorates, where our DFT code's match a calculation with all the electrons."}, "notes": ["A Bader charge is not an oxidation state: in a salt it's usually smaller, and in an alloy it also counts how the atoms share the space.", "Our own script averages the atoms' charges, and gives any maximum of the density on a bond between two like atoms of a non-metal or metalloid to those atoms.", "The values leave out spin–orbit coupling.", "The remaining notes are on the crystal's structure and ground state.", "Nearly all the compounds of At from which the hull is built are copies of like elements' compounds, so a missing competing phase is likelier than usual.", "Spin–orbit coupling, left out unless a result names it, is strong in At. In our r²SCAN tests it raised four astatides' formation energies by 0.2 eV per At atom, lowered KAtF₄'s by as much, and narrowed the astatides' gaps by up to 0.9 eV.", "The ground state's two gaps alone don't show whether spin–orbit coupling has inverted the bands.", "Without spin–orbit coupling, the gap in r²SCAN+rVV10 of a compound of Pb, Bi or Po can be far wider than the real one, as it is in PbTe and Bi₂Te₃.", "With spin–orbit coupling a gap in r²SCAN+rVV10 is usually too narrow, unless the bands are inverted, so it needn't be nearer the real one than the gap without."], "values": {"mean_charges_e": {"Tl": 0.5, "Pb": 0.9, "At": -0.48}, "mean_basin_volumes_Å3": {"Tl": 33.3, "Pb": 28.9, "At": 55.5}}, "structure": {"cell": {"a": 10.101, "b": 13.897, "c": 4.771}, "sites": [["Tl", "4e", 0.25, 0.25, 0], ["Pb", "2c", 0.5, 0, 0.5], ["At", "4g", 0.2669, 0, 0], ["At", "4j", 0, 0.259, 0.5]], "relaxed_in": "r²SCAN+rVV10", "starting_structure": "a guess, made by putting other elements into another crystal's structure, with its cell estimated from like compounds, by learned potentials and a fit to DFT's volumes"}, "ground_state": {"method": "r²SCAN+rVV10", "program": "our DFT code", "energy_above_hull_meV_per_atom": 45, "magnetic_order": "none"}, "notes_on_the_results": {"notes": ["The basins leave out 5% of the cell, where the density is under 0.001 electrons per bohr³."]}, "run_times": {"this_property": ["Our DFT code, r²SCAN+rVV10 single point with Bader charges (7 atoms, 120 k-points): 36 s on 4 vCPUs (Intel Xeon)."]}}